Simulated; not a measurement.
{"conductor": "WC (WC type)", "boundary": "(10-11) twin boundary", "disorientation_deg": 83, "series": ["The resistance of grain boundaries in WC (WC type): twins by 180° on planes through [1-210]", "The resistance of grain boundaries in WC (WC type): twins by 180° about the boundary's normal", "The resistance of the (10-11) twin boundary in WC type conductors"], "method": "Landauer transmission at zero bias between two semi-infinite perfect crystals, from plane-wave PAW DFT in our DFT code, in r²SCAN, PBEsol, LAK (the meta-GGA of Lebeda, Aschebrock and Kümmel) and PBEsol+SOC (with spin–orbit coupling), all on one structure. The junction's potential comes from a slab of 74 atoms, with about 25 Å or more of each crystal, k-points that span 57 Å or more, Fermi–Dirac occupations at 300 K and no search for lower electronic states. Each crystal's potential comes from a bulk run of its own. The plane waves fade out smoothly around 390 eV in r²SCAN, 390 eV in PBEsol, 570 eV in LAK and 390 eV in PBEsol+SOC. The conductance per area, G, is averaged over the electrons' energies at 300 K, with the atoms at rest, and is summed over 1,322 inequivalent k-points in r²SCAN, which the program refined. With G₁ and G₂ the perfect crystals' ballistic conductances, the specific resistance is 1/G − (1/G₁ + 1/G₂)/2, a formula that takes the arriving electrons' directions to be randomised. 1 fΩ m² is 10⁻¹⁵ Ω m². In r²SCAN, PBEsol, LAK and PBEsol+SOC we left out the program's second self-consistent run, at 300 K and on refined k-points.", "structure_found_by": "The clean boundary is flat, ordered and at 0 K. 825 trials on interatomic potentials, ranked by the learned potential PET-MAD, proposed its forms, at the crystal's own composition. r²SCAN relaxed the best in a periodic bicrystal, whose boundaries are about 13 Å apart, and this is the lowest that ended soundly, or the simplest that ties with it. It was then set between two perfect crystals at r²SCAN's lattice, which were held at the offset of that bicrystal's grains, and r²SCAN relaxed the 21 Å between them again, in a slab with about 7 Å or more of each.", "tests": "On 15 ordered grain boundaries in 11 conductors, 25 Å of each crystal in the slab changed the resistance by at most 0.5%. Relaxing a region about 10 Å thicker around each of those boundaries changed its resistance by at most 2%. As a second code, SIESTA with TBtrans repeated 200 of our smaller ordered boundaries in PBEsol, on the same structures and by the same formula. Of those, 95 had a guest, and 183 were drawn at random. It gave no result on 2 more. Our DFT code's whole resistance differed from SIESTA's by a median 1.3%, and by at most 20%.", "lab_check": "We found no usable measurement of the resistance of a boundary or fault in such a compound. On elemental metals' clean boundaries this method missed its lab check, as in earlier studies, since real polycrystals resisted up to several times as much.", "results": {"r²SCAN": {"specific_resistance_fOhm_m2": 3.74, "conductance_per_fOhm_m2": 0.1348, "perfect_crystal's_ballistic_conductance_per_fOhm_m2": 0.272, "percent_of_channels_reflected": 50.4, "program's_estimate_of_the_k_sum's_error_in_the_conductance_percent": 0.6}, "PBEsol": {"specific_resistance_fOhm_m2": 3.44, "conductance_per_fOhm_m2": 0.1485, "perfect_crystal's_ballistic_conductance_per_fOhm_m2": 0.304, "percent_of_channels_reflected": 51.1, "program's_estimate_of_the_k_sum's_error_in_the_conductance_percent": 0.5}, "LAK": {"specific_resistance_fOhm_m2": 4.15, "conductance_per_fOhm_m2": 0.1123, "perfect_crystal's_ballistic_conductance_per_fOhm_m2": 0.21, "percent_of_channels_reflected": 46.6, "program's_estimate_of_the_k_sum's_error_in_the_conductance_percent": 0.7}, "PBEsol+SOC": {"specific_resistance_fOhm_m2": 3.89, "conductance_per_fOhm_m2": 0.1332, "perfect_crystal's_ballistic_conductance_per_fOhm_m2": 0.277, "percent_of_channels_reflected": 51.9, "program's_estimate_of_the_k_sum's_error_in_the_conductance_percent": 0.7}}, "range_across_methods_as_percent_of_their_mean": 18.5, "resistivity_that_one_such_boundary_across_a_line_every_10_nm_would_add_uOhm_cm": {"r²SCAN": 37.4, "PBEsol": 34.4, "LAK": 41.5, "PBEsol+SOC": 38.9}, "copper_calculated_likewise": {"boundary": "Σ5 (210)[001] symmetric tilt boundary", "specific_resistance_fOhm_m2": {"r²SCAN": 0.142, "PBEsol": 0.14, "LAK": 0.146}, "this_boundary's_over_that": {"r²SCAN": 26, "PBEsol": 25, "LAK": 28}}, "the_boundary": {"about": "In r²SCAN, for the clean boundary in the periodic bicrystal. A bond joins unlike atoms within 2.75 Å. An atom is disturbed if its neighbours lie, as a root mean square, over a tenth of the shortest bond from their places in either grain.", "lattice_constants_A": [2.913, 2.913, 2.836], "energy_J_m2": 2.141, "excess_volume_A3_per_A2": 0.24, "repeat's_area_A2": 11.1, "the_boundary's_plane_is": "no mirror or glide plane", "disturbed_atoms_per_nm2": 36.2, "net_bonds_missing_per_nm2": 9.0, "shortest_distances_A": {"bicrystal": {"C–C": 2.68, "C–W": 1.99, "W–W": 2.82}, "bulk": {"C–C": 2.84, "C–W": 2.2, "W–W": 2.84}}}, "its_electrons": {"method": "r²SCAN", "percent_reflected_at_0.15_eV_below_the_Fermi_level_at_it_and_0.15_eV_above": [61, 51, 46], "least_and_most_Bader_charge_e": {"between_the_crystals": {"C": [-1.52, -1.45], "W": [1.44, 1.54]}, "in_the_lower_crystal": {"W": 1.49, "C": -1.49}}}, "structure": {"repeat_in_the_plane_A": [[2.9127, 0.0, 0.0], [-1.4563, 3.7953, 0.0]], "lower_crystal": {"fills_the_heights_below_A": 3.816, "vectors_A": [[-2.9127, 0.0, 0.0], [-1.4563, -3.7953, 0.0], [1.4563, 1.6765, 1.8847]], "atoms_A": [["W", 0.0, 1.096, 6.8], ["C", -1.456, 0.596, 8.371]]}, "atoms_between_A": [["C", 0.0, 1.038, 4.602], ["W", 0.0, 3.216, 4.915], ["C", 1.456, 2.713, 6.488], ["W", 0.0, 1.096, 6.798], ["C", 1.456, 0.592, 8.381], ["W", 1.456, 2.772, 8.678], ["C", 0.0, 2.27, 10.226], ["W", 1.456, 0.654, 10.582], ["C", 0.0, 0.14, 12.218], ["W", 0.0, 2.332, 12.442], ["C", 0.0, 2.353, 14.432], ["W", 0.0, 0.144, 14.522], ["C", 1.456, 0.628, 16.129], ["W", 0.0, 2.257, 16.469], ["C", 1.456, 2.763, 18.035], ["W", 1.456, 0.582, 18.346], ["C", 0.0, 1.079, 19.918], ["W", 1.456, 2.699, 20.233], ["C", 0.0, 3.197, 21.803], ["W", 0.0, 1.021, 22.118], ["C", 1.456, 1.522, 23.689], ["W", 0.0, 3.14, 24.004]], "upper_crystal": {"fills_the_heights_above_A": 24.789, "vectors_A": [[2.9127, 0.0, 0.0], [1.4563, 3.7953, 0.0], [-1.4563, -1.6765, 1.8847]], "atoms_A": [["W", 1.456, 2.699, 20.234], ["C", 2.913, 3.2, 21.805]]}}, "run_times": ["r²SCAN relaxation between two leads, in our DFT code (38 atoms): 83 s on 16 vCPUs (Intel Xeon Platinum 8259CL).", "r²SCAN transmission in our DFT code (74 atoms): 1,330 s on 16 vCPUs (AMD EPYC 9755).", "PBEsol transmission in our DFT code (74 atoms): 1,175 s on 16 vCPUs (Intel Xeon).", "LAK transmission in our DFT code (74 atoms): 1,416 s on 16 vCPUs (Intel Xeon 6975P-C).", "PBEsol+SOC transmission in our DFT code (74 atoms): 1,974 s on 32 vCPUs (Intel Xeon)."]}